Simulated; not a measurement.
{"formula": "BiPd3O6", "space_group": "Cmmm", "property": "optical response and colour of a metal", "method": {"name": "r²SCAN", "program": "dft", "known_error": "In our tests on 21 metals, its reflectance near 633 nm missed the measured one by 4 percentage points in the median, but by 19 to 28 in copper, TiN and AuAl₂, and in an earlier test by 38 in VN."}, "notes": ["The spectrum is that of independent particles, without local fields or spin–orbit coupling. The free electrons' damping isn't calculated, but taken as 0.1 eV. The transitions between bands are smeared by 0.1 eV, and their lifetimes, which would smooth peaks and dips, are left out.", "A reflectance is a flat surface's at normal incidence, and the colour is that of its mirror reflection in daylight. They and ε are means over polarisations. The film is free-standing and has that mean ε, and the sunlight is AM1.5G. The sphere is far smaller than the wavelength, and a value for a range is a mean over photon energy.", "The lowest plasmon is taken as the first energy at which ε₁ rises through zero with an ε₂ under 2, or under 5 if that zero is sharp. The strongest peak of energy loss can lie far higher. Over 8 eV ε₁ often grazes zero, so the plasmon can be many eV wide, and another zero could have counted. Its energy hasn't been tested against measurement."], "structure": {"cell": {"a": 7.197, "b": 10.271, "c": 3.352}, "sites": [["Bi", "2a", 0, 0, 0], ["Pd", "2b", 0.5, 0, 0], ["Pd", "4f", 0.25, 0.25, 0.5], ["O", "4j", 0, 0.165, 0.5], ["O", "8p", 0.2029, 0.369, 0]], "relaxed_in": "r²SCAN", "starting_structure": "a calculated one from the Alexandria database"}, "values": {"unscreened_plasma_energy_of_free_electrons_eV": 2.31, "least_unscreened_plasma_energy_over_polarisations_eV": 1.92, "polarisation_of_plasmon_and_onset": "along c", "lowest_plasmon_eV": 8.44, "interband_onset_eV": null, "reflectance_percent": {"450 nm": 36, "550 nm": 37, "633 nm": 36, "650 nm": 38}, "permittivity_at_633_nm": {"ε1": 7.7, "ε2": 10}, "interband_ε2": {"0.5 eV": 21, "0.75 eV": 14, "1 eV": 10, "1.25 eV": 5.1, "1.5 eV": 3.3, "2 eV": 9.6, "3 eV": 10, "5 eV": 6.4}, "colour_CIELAB": {"L*": 67, "a*": -3, "b*": 1, "C*": 3}, "sunlight_absorbed_by_an_opaque_piece_percent": 63, "daylight_through_a_10_nm_film_percent": 38, "width_of_hyperbolic_range_eV": 0.0, "absorption_of_a_small_sphere_in_water_um2_per_um3": {"400 to 700 nm": 14, "700 to 1350 nm": 7.3}, "mean_interband_ε2_from_800_to_2500_nm": 10}, "ground_state": {"method": "r²SCAN", "program": "dft", "energy_above_hull_meV_per_atom": 35, "magnetic_order": "none"}, "notes_on_the_results": {"notes": ["The free electrons' plasma energy is 2.31 eV (2.0 along a, 1.9 along b and 2.9 along c). The plasmon is given for light polarised along c, where the crystal conducts best. That polarisation's ε₁ first rises through zero at 1.09 eV, but with an ε₂ of 6.9 that is too damped to count as a plasmon. The lowest zero that is sharp, or has little loss, is the plasmon at 8.44 eV.", "Up to 8 eV, the mean ε₂ of the transitions between bands has a local peak of 12 at 2.4 eV. For light polarised along c, the ε₂ of the transitions between bands is already over 1 at 0.3 eV, the lowest energy that is looked at, so no onset is given. A clear window, in which it stays under 1 just above the plasmon, is looked for only where the plasmon lies under 5 eV.", "At 633 nm, depending on the polarisation, it reflects 31% along a, 40% along b and 38% along c, a contrast of 9 points.", "Between 0.5 and 5 eV, a small sphere of it in water absorbs with its most prominent peak at 1.08 eV, where its cross-section for each volume is 12 μm² per μm³ and ε is 0.02 + 5.3i for the polarisation that absorbs most. By 5 eV that cross-section has risen further, to 50. The sphere's plasmon needs ε₁ near −3.5 and a small ε₂.", "From 4.56 eV to 6.12 eV, ε₁ is negative for one polarisation and positive for another, and that is the widest of several such stretches. But to count as hyperbolic it has to be larger in size than ε₂ in both, and no such range is 0.05 eV wide. Within that stretch it comes nearest at 4.96 eV, where ε is −2.1 + 7.6i along a, 3.2 + 5.9i along b and 3.1 + 6.0i along c."]}, "run_times": {"this_property": ["r²SCAN single point with independent-particle optics (10 atoms, 480 k-points, 240-point k-mesh for the optics, 109 bands, k·p interpolation between the k-points): 2.0 min on 4 vCPUs (Intel Xeon)."]}}